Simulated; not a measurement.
{"formula": "U2Ni3PtSi4", "space_group": "P-4m2", "property": "relaxed structure and formation energy", "method": {"name": "r²SCAN", "program": "dft", "known_error": "On compounds of Pa to Cm in our tests, with or without rVV10, it missed over 50 measured formation enthalpies by 0.07 to 0.08 eV per atom and 147 volumes by 2.2% on average. Its competing phases and elements may have used any of our builds. Put on one zero, their energies agreed within 0.13 meV per atom in nine of ten, but about one magnetic run in fifty ended in another state."}, "notes": ["A learned potential took the relaxation's first steps, and DFT finished it. No distortion of lower symmetry was looked for, except any that an order of spins or orbitals brings, so the crystal may be unstable against one.", "The values with spin–orbit coupling rest on a further run, with no atom moved and the spins started along c. All the others leave it out. With Pa to Cm we haven't tested the coupling's effect on the formation energy against measurement, and it can differ much between functionals and between programs.", "The hull is built from a list of measured and predicted phases of these elements, in the same method. Most of those were relaxed by a learned potential and then loosely by DFT, which in a few left the potential's cell as it was.", "In our tests the cohesive energies of 22 transition metals missed by 0.4 eV per atom on average, and a compound carries its elements' errors in proportion.", "In our tests the cohesive energies of Th to Cm missed by up to 1 eV per atom.", "The states at the Fermi level are averaged over about 0.1 eV.", "A label such as Ni1 counts that element's sites, in the structure's order.", "Our list of phases has no other structure of this formula, so none was compared.", "A partly filled 5f shell has several states in r²SCAN, and a calculation can end in one that is up to 0.1 eV per atom above the lowest, with another gap and another ranking of the magnetic orders. In our tests, r²SCAN's volumes for metals with moments on uranium ran from 4% too small to 7% too large.", "The moments on uranium are the spins alone, without the orbital moment, which opposes the spin and is usually as large or larger. The real moments on uranium, and their order, may be quite different, and in many such metals they vanish.", "Uranium has no stable isotope, so this crystal is radioactive.", "DFT can miss strong correlation in the 5f bands of uranium, so the real states at the Fermi level may be quite different.", "r²SCAN can give a metal moments that are too large, or that the real one lacks, and can choose the wrong order."], "caution": "Some of these results are doubtful; see the notes after them.", "structure": {"cell": {"a": 4.059, "c": 9.382}, "sites": [["U", "2g", 0, 0.5, 0.2574], ["Ni", "1a", 0, 0, 0], ["Ni", "2g", 0, 0.5, 0.6174], ["Pt", "1b", 0.5, 0.5, 0], ["Si", "1c", 0.5, 0.5, 0.5], ["Si", "1d", 0, 0, 0.5], ["Si", "2g", 0, 0.5, 0.8595]], "relaxed_in": "r²SCAN", "before_relaxation": {"source": "a calculated one from the Alexandria database", "space_group": "P-4m2", "cell": {"a": 3.995, "c": 9.651}, "sites": [["U", "2g", 0, 0.5, 0.2583], ["Ni", "1a", 0, 0, 0], ["Ni", "2g", 0, 0.5, 0.6204], ["Pt", "1b", 0.5, 0.5, 0], ["Si", "1c", 0.5, 0.5, 0.5], ["Si", "1d", 0, 0, 0.5], ["Si", "2g", 0, 0.5, 0.8569]]}}, "values": {"formation_energy_eV_per_atom": -0.769, "energy_above_hull_meV_per_atom": 2, "cohesive_energy_eV_per_atom": 5.69, "band_gap_eV": 0.0, "states_at_fermi_level_per_eV_per_atom": 0.65, "unenhanced_sommerfeld_coefficient_mJ_per_K2_per_mol_of_atoms": 1.52, "density_g_per_cm3": 10.31, "volume_Å3_per_atom": 15.45, "magnetic_order": "antiferromagnetic", "kind_of_order_is_decided_in_this_method": true, "net_moment_μB_per_formula_unit": 0.0, "formation_energy_with_spin_orbit_eV_per_atom": -0.775, "band_gap_with_spin_orbit_eV": 0.0, "states_at_fermi_level_with_spin_orbit_per_eV_per_atom": 0.67, "dimensions_of_bonding": 3, "is_polar": false, "nearest_neighbours_Å": {"Ni–Si": 2.27, "Pt–Si": 2.42, "U–Si": 3.05}, "neighbours": {"U": "8 Si (4 at 3.05 and 4 at 3.07 Å), 6 Ni (4 at 3.10 and 2 at 3.15 Å) and 2 Pt at 3.15 Å", "Ni1": "4 Si at 2.42 Å, 4 Pt at 2.87 Å and 4 U at 3.15 Å", "Ni2": "5 Si (1 at 2.27 and 4 at 2.31 Å) and 4 U at 3.10 Å", "Pt": "4 Si at 2.42 Å, 4 Ni at 2.87 Å and 4 U at 3.15 Å", "Si1 and Si2": "4 Ni at 2.31 Å, 4 Si at 2.87 Å and 4 U at 3.05 Å", "Si3": "3 Ni (1 at 2.27 and 2 at 2.42 Å), 2 Pt at 2.42 Å and 4 U at 3.07 Å"}, "shortest_distances_of_other_pairs_Å": {"Ni–Ni": 3.62}, "lowest_mixture_of_other_formulas": [{"formula": "UNi2Si2", "space_group": "P4/nmm", "share_of_atoms": 0.75, "formation_energy_eV_per_atom": -0.702, "structure_is_by_analogy": true}, {"formula": "UPt2Si2", "space_group": "P2_1/c", "share_of_atoms": 0.25, "formation_energy_eV_per_atom": -0.977, "structure_is_by_analogy": true}], "energy_above_that_mixture_meV_per_atom": 2}, "notes_on_the_results": {"notes": ["The formation energy is relative to α-U, ferromagnetic fcc Ni, fcc Pt and diamond Si.", "The UNi₂Si₂ in the mixture lies 4 meV per atom below a measured form, which is in space group I4/mmm (COD 1537975).", "The UPt₂Si₂ in the mixture lies 3 meV per atom below a measured form, which is in space group P4/nmm (COD 1539520).", "In its magnetic order, a distortion strains the crystal by up to 0.2%, which is averaged out in the structure that is given."]}, "run_times": {"relaxation_and_ground_state": ["The learned potential PET-OMat, first guess at the structure, which DFT may not use (10 atoms): 13 s on 4 vCPUs (AMD EPYC).", "r²SCAN single point, 8 runs: from 6 s (10 atoms, 196 k-points, light settings) to 45 s (20 atoms, 98 k-points, spin-polarised, light settings) on 4 vCPUs (AMD EPYC), summing to 3.3 min.", "r²SCAN single point, 3 runs (20 atoms, spin-polarised): from 15 s (108 k-points, light settings) to 43 s (294 k-points) on 16 vCPUs, summing to 99 s.", "r²SCAN relaxation, 2 runs (spin-polarised): 69 s (10 atoms, 256 k-points, 7 steps) and 3.4 min (20 atoms, 128 k-points, 6 steps) on 16 vCPUs (AMD EPYC).", "r²SCAN single point, 3 runs (spin-polarised, light settings): from 71 s (20 atoms, 108 k-points) to 2.8 min (40 atoms, 54 k-points) on 16 vCPUs (Intel Xeon), summing to 6.0 min.", "r²SCAN single point with band energies (20 atoms, 294 k-points, bands at 143 k-points, spin-polarised): 66 s on 16 vCPUs (AMD EPYC).", "r²SCAN single point with density of states (20 atoms, 75 k-points, 600-point k-mesh for the density of states, spin-polarised): 63 s on 16 vCPUs (AMD EPYC).", "r²SCAN+SOC single point with density of states (20 atoms, 75 k-points, 600-point k-mesh for the density of states): 74 s on 16 vCPUs (AMD EPYC).", "Together these used 4.4 vCPU-hours."]}}